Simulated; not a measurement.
{"formula": "Cs2AgSbCl6", "space_group": "Fm-3m", "property": "relaxed structure and ground state", "method": {"name": "optB86b-vdW", "program": "VASP 6.6.1", "in_general": "The crystal is relaxed with density functional theory in VASP, a plane-wave PAW code, using optB86b-vdW, a nonlocal van der Waals functional, with spin. DFT starts from a learned potential's guess (PET-MAD or PET-OMat) where that lies near the starting structure, and from the starting structure too where the guess goes far. A few collinear magnetic orders are tried wherever a moment survives, and the relaxation keeps the starting symmetry unless such an order lowers it. All this is at 0 K, for perfectly ordered crystals, without zero-point energy, spin–orbit coupling or a Hubbard U. VASP gives the energies, forces and stresses, and our own optimiser moves the atoms and the cell, with the stress corrected for the finite cutoff."}, "values": {"volume_Å3_per_atom": 30.18, "density_g_per_cm3": 3.9, "formation_energy_eV_per_atom": -1.498, "band_gap_eV": 1.26, "least_direct_gap_eV": 2.33, "magnetic_order": "none"}, "structure": {"cell": {"a": 10.647}, "sites": [["Cs", "8c", 0.25, 0.25, 0.25], ["Ag", "4a", 0, 0, 0], ["Sb", "4b", 0.5, 0.5, 0.5], ["Cl", "24e", 0.2508, 0, 0]], "relaxed_in": "optB86b-vdW", "starting_structure": "a measured one from the Crystallography Open Database", "before_relaxation": {"space_group": "Fm-3m", "cell": {"a": 10.664}, "sites": [["Cs", "8c", 0.25, 0.25, 0.25], ["Ag", "4a", 0, 0, 0], ["Sb", "4b", 0.5, 0.5, 0.5], ["Cl", "24e", 0.2537, 0, 0]]}}, "measured": ["Measured at 213 K: a = 10.664 Å (Tran et al., Materials Horizons, 2017; COD 1546185). The relaxed volume is 0.5% smaller. In the measured cell, the relaxed fractional coordinates put every atom within 0.04 Å of its measured place."], "notes_on_the_results": {"notes": ["Relaxed Cs₂AgSbCl₆: space group Fm-3m, 10 atoms in the primitive cell, 30.18 Å³ per atom, 3.90 g/cm³", "Neighbours: Cs has 12 Cl at 3.76 Å [CsCl₁₂ cuboctahedron]. Ag has 6 Cl at 2.67 Å [AgCl₆ octahedron]. Sb has 6 Cl at 2.65 Å [SbCl₆ octahedron]. Cl has 1 Sb at 2.65 Å, 1 Ag at 2.67 Å (Sb–Cl–Ag 180°) and 4 Cs at 3.76 Å.", "Formation energy: −1.498 eV per atom, from bcc Cs (space group Im-3m), fcc Ag (space group Fm-3m), rhombohedral Sb (space group R-3m) and Cl₂ molecules.", "Magnetism: no moments survive from a start with parallel spins.", "Band gap (optB86b-vdW): 1.26 eV, indirect, from X to L. The least direct gap is 2.33 eV, at a point near k = (0.78, 0.44, 0.22). Here k is in the reciprocal axes of the conventional cell."]}, "run_times": {"this_calculation": ["VASP, optB86b-vdW single point, 2 runs (10 atoms): 35 s (16 k-points, spin-polarised, light settings) and 48 s (4×4×4 k-mesh) on 16 vCPUs (AMD EPYC).", "The learned potential PET-OMat, finite-difference Hessian to precondition DFT's relaxation (10 atoms): 8 s on 4 vCPUs (Intel Xeon).", "VASP, optB86b-vdW relaxation (10 atoms, 16 k-points, 3 steps): 2.1 min on 16 vCPUs (AMD EPYC).", "VASP, optB86b-vdW single point with band energies (10 atoms, 3×3×3 k-mesh, bands at 34 k-points): 2.0 min on 16 vCPUs (Intel Xeon).", "Together these used 88 vCPU-minutes."]}}